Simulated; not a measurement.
{"formula": "HfTaMo14", "space_group": "Cmmm", "property": "electric field gradients and quadrupole couplings", "method": {"name": "r²SCAN", "program": "dft", "known_error": "In our tests on 74 crystals, 83 quadrupole couplings of various elements lay typically 10% from the measured ones, and within 25% four times in five, though small ones can be far off."}, "notes": ["The gradients are for atoms at rest. Vzz is the tensor's principal value of largest size. A coupling is the size of eQVzz/h, for the isotope's tabulated quadrupole moment Q (Stone, IAEA, INDC(NDS)-0833, 2021). A site's number counts its element's sites in the structure's order.", "Spin–orbit coupling is left out, which can move the gradients at and beside Hf and Ta. In our tests it moved some heavy elements' by next to nothing, and Bi's in Bi₂Se₃ by over half."], "caution": "Some of these results are doubtful; see the notes after them.", "values": {"sites": {"Hf": {"Vzz_1e21_V_per_m2": -1.64, "asymmetry": 0.72, "Vzz_axis": "along a", "isotope": "177Hf", "quadrupole_coupling_size_MHz": 134, "highest_NQR_line_MHz": 27.1}, "Ta": {"Vzz_1e21_V_per_m2": -2.36, "asymmetry": 0.06, "isotope": "181Ta", "quadrupole_coupling_size_MHz": 181, "highest_NQR_line_MHz": 38.8}, "Mo1": {"Vzz_1e21_V_per_m2": null}, "Mo2": {"Vzz_1e21_V_per_m2": null}, "Mo3": {"Vzz_1e21_V_per_m2": 3.4, "asymmetry": 0.47, "isotope": "95Mo", "quadrupole_coupling_size_MHz": 1.81, "highest_NQR_line_MHz": 0.522}, "Mo4": {"Vzz_1e21_V_per_m2": 0.91, "asymmetry": 0.88, "isotope": "95Mo", "quadrupole_coupling_size_MHz": 0.483, "highest_NQR_line_MHz": 0.13}, "Mo5": {"Vzz_1e21_V_per_m2": 0.88, "asymmetry": 0.29, "isotope": "95Mo", "quadrupole_coupling_size_MHz": 0.468, "highest_NQR_line_MHz": 0.138}, "Mo6": {"Vzz_1e21_V_per_m2": 1.84, "asymmetry": 0.33, "isotope": "95Mo", "quadrupole_coupling_size_MHz": 0.977, "highest_NQR_line_MHz": 0.287}}}, "structure": {"cell": {"a": 6.346, "b": 8.987, "c": 8.989}, "sites": [["Hf", "2a", 0, 0, 0], ["Ta", "2b", 0.5, 0, 0], ["Mo", "2c", 0.5, 0, 0.5], ["Mo", "2d", 0, 0, 0.5], ["Mo", "4e", 0.25, 0.25, 0], ["Mo", "4f", 0.25, 0.25, 0.5], ["Mo", "8n", 0, 0.2502, 0.2521], ["Mo", "8o", 0.2516, 0, 0.2581]], "relaxed_in": "r²SCAN", "starting_structure": "a calculated one from the Alexandria database"}, "ground_state": {"method": "r²SCAN", "program": "dft", "energy_above_hull_meV_per_atom": 18, "magnetic_order": "none"}, "notes_on_the_results": {"notes": ["In 10²¹ V/m², Vzz comes out as +0.43 (asymmetry 0.12) at Mo1 and −0.37 (asymmetry 0.85) at Mo2. That isn't given as a value, since it changes much with the k-points.", "At Hf, a coarser mesh of k-points changes the gradient by 22%.", "At Ta, Mo3, Mo4, Mo5 and Mo6, a coarser mesh of k-points may change the gradient by up to a quarter, or by 0.04 × 10²¹ V/m² where it is small.", "Where the asymmetry is near 1, Vzz's sign and axis say little."]}, "run_times": {"this_property": ["r²SCAN single point with electric field gradients, 2 runs (16 atoms): 24 s (360 k-points) and 33 s (768 k-points) on 16 vCPUs (Intel Xeon)."]}}